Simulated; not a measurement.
{"formula": "Ca3C3S", "space_group": "P1", "property": "orbital make-up of the electronic states", "method": {"name": "r²SCAN, with Löwdin's projections of the states", "program": "our DFT code", "known_error": "In our tests on 61 crystals, our DFT code and VASP agreed within 0.05 eV on a centre and 1 point on a share nine times in ten, but another choice of orbitals often changes a share by 10 to 60% of itself, and typically moves a centre by 0.1 eV, or by 0.3 for an early metal's d and 0.7 for a metal's p."}, "notes": ["Our DFT code projects the states on free atoms' orbitals, made orthogonal by Löwdin's method, and our own script averages over energy, so counts and shares are approximate.", "A shell's centre is the mean energy of the middle 80% of its filled states, over all its element's atoms, and its marks are the means around their 10% and 90% points. Its count includes its share of the bonds, so a formally empty shell has one too.", "Energies are from the valence-band top, and states are counted down to −17 eV. A shell may have gaps between its marks, so its centre is a mean and needn't be a level. Weight in a distant band can pull a mark far out, and the centre too.", "The shares of the highest filled and the lowest empty state are means over any states that are degenerate with them. Those within 0.3 eV can differ, since a flatter band nearby can outweigh that state.", "The rest of the states lies in shells that aren't named, such as most elements' outer s, or in no orbital, as between the atoms. Most metals' empty p shells aren't projected on, so their neighbours' counts and shares take in part of that weight.", "The empty d shell of Ca is projected on for the shares, and not for the counts.", "The d shell of Ca is wide enough to take in part of the neighbours' states, so its weight in the filled states can be too high.", "The remaining notes are on the crystal's structure and ground state.", "The gap in r²SCAN is typically 20 to 30% too narrow, by our tests."], "caution": "The crystal's structure or ground state is in some doubt; see the notes after the results.", "values": {"filled_shells": {"C 2p": {"electrons_per_atom": 3.6, "centre_eV": null, "lower_mark_eV": null, "upper_mark_eV": -0.4}, "S 3p": {"electrons_per_atom": 5.4, "centre_eV": -2.94, "lower_mark_eV": -4.1, "upper_mark_eV": -2.3}}, "shares_within_0.3_eV_of_the_valence_band_top_percent": {"C 2p": 76, "Ca 3d": 18, "S 3p": 2, "the rest": 4}, "shares_within_0.3_eV_of_the_conduction_band_bottom_percent": {"Ca 3d": 71, "C 2p": 16, "S 3p": 1, "the rest": 13}, "shares_of_the_highest_filled_state_percent": {"C 2p": 77, "Ca 3d": 16, "S 3p": 3, "the rest": 4}, "shares_of_the_lowest_empty_state_percent": {"Ca 3d": 70, "C 2p": 17, "the rest": 13}}, "structure": {"cell": {"a": 3.878, "b": 5.405, "c": 6.576, "alpha": 69.4, "beta": 73.59, "gamma": 77.45}, "sites": [["Ca", "1a", 0, 0, 0], ["Ca", "1a", 0.2242, 0.3394, 0.3733], ["Ca", "1a", 0.4525, 0.6057, 0.6919], ["C", "1a", 0.0143, 0.8338, 0.4278], ["C", "1a", 0.6073, 0.1382, 0.6731], ["C", "1a", 0.8143, 0.9844, 0.5506], ["S", "1a", 0.8245, 0.5043, 0.0393]], "relaxed_in": "r²SCAN", "starting_structure": "a calculated one from the Open Quantum Materials Database"}, "ground_state": {"method": "r²SCAN", "program": "our DFT code", "energy_above_hull_meV_per_atom": 94, "magnetic_order": "none"}, "notes_on_the_results": {"notes": ["Part of C 2p lies far down, among the s bands, which pull its lower mark down to −10.0 eV, and can pull its centre too, which comes out at −3.51 eV, so neither is given as a value.", "The remaining notes are on the crystal's structure and ground state.", "Another structure of this formula, one from OQMD in space group Cm, lies 15 meV per atom below the crystal."]}, "run_times": {"this_property": ["Our DFT code, r²SCAN single point with density of states, 2 runs (7 atoms, 175 k-points, 1,650-point k-mesh for the density of states): 22 to 36 s each on 16 vCPUs (AMD EPYC).", "Of these, the runs added for the analysis of the shells (methods run: r²SCAN) used 9.6 vCPU-minutes.", "Of these, the runs added for the analysis of the band edges (methods run: r²SCAN) used 5.9 vCPU-minutes.", "A calculation may also rest on runs that weren't added for it."]}}